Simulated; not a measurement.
{"formula": "Tl4WF6", "space_group": "P4/mnc", "property": "relaxed structure and formation energy", "method": {"name": "r²SCAN+U (U = 3 eV on W)", "program": "dft", "known_error": "On oxides and halides with a U in our tests, it missed measured formation enthalpies by 0.03 eV per atom and volumes by 1% on average. Its competing phases and elements may have used any of our builds. Put on one zero, their energies agreed within 0.13 meV per atom in nine of ten, but about one magnetic run in fifty ended in another state."}, "notes": ["DFT took every step of the relaxation. No distortion of lower symmetry was looked for, except any that an order of spins or orbitals brings, so the crystal may be unstable against one.", "The values with spin–orbit coupling rest on a further run, with no atom moved and the spins started along c. All the others leave it out.", "The hull is built from a list of measured and predicted phases of these elements, in the same method. Most of those were relaxed by a learned potential and then loosely by DFT, which in a few left the potential's cell as it was.", "The energies of the metals with a U, and of O₂, F₂ and Cl₂, each have a shift that is fitted to measured formation enthalpies.", "In our tests on fluorides of Cr and Co, the method favoured the metal's higher valence by about 0.2 eV per metal atom, which bears on the energy above the hull.", "The states at the Fermi level are averaged over about 0.1 eV.", "A label such as F1 counts that element's sites, in the structure's order.", "The formation energy is relative to hcp Tl, W's fitted energy and F₂'s fitted energy.", "Our list of phases has no other structure of this formula, so none was compared.", "The formation energy isn't corrected for spin–orbit coupling.", "The magnetic orders were compared without spin–orbit coupling, which is strong on W, and can change which is lowest.", "r²SCAN+U can choose the wrong magnetic order, or give one to a crystal that really has none."], "caution": "Some of these results are doubtful; see the notes after them.", "structure": {"cell": {"a": 7.661, "c": 8.419}, "sites": [["Tl", "8g", 0.1663, 0.6663, 0.25], ["W", "2a", 0, 0, 0], ["F", "4e", 0, 0, 0.2467], ["F", "8h", 0.1017, 0.2515, 0]], "relaxed_in": "r²SCAN+U (U = 3 eV on W)", "before_relaxation": {"source": "a calculated one from the Alexandria database", "space_group": "P4/mnc", "cell": {"a": 7.652, "c": 9.974}, "sites": [["Tl", "8g", 0.1787, 0.6787, 0.25], ["W", "2a", 0, 0, 0], ["F", "4e", 0, 0, 0.2147], ["F", "8h", 0.1829, 0.2083, 0]]}}, "values": {"formation_energy_eV_per_atom": -1.861, "energy_above_hull_meV_per_atom": 170, "band_gap_eV": 0.0, "states_at_fermi_level_per_eV_per_atom": 0.23, "unenhanced_sommerfeld_coefficient_mJ_per_K2_per_mol_of_atoms": 0.55, "density_g_per_cm3": 7.5, "volume_Å3_per_atom": 22.46, "magnetic_order": "ferromagnetic", "kind_of_order_is_decided_in_this_method": false, "net_moment_μB_per_formula_unit": 3.04, "band_gap_with_spin_orbit_eV": 0.0, "states_at_fermi_level_with_spin_orbit_per_eV_per_atom": 0.25, "dimensions_of_bonding": 3, "is_polar": false, "nearest_neighbours_Å": {"W–F": 2.08, "Tl–F": 2.83}, "neighbours": {"Tl": "6 F (2 at 2.83, 2 at 2.86 and 2 at 3.01 Å), 2 W at 3.55 Å and 1 Tl at 3.60 Å", "W": "6 F at 2.08 Å [WF₆ octahedron]", "F1": "1 W at 2.08 Å and 4 Tl at 2.86 Å", "F2": "1 W at 2.08 Å and 4 Tl (2 at 2.83 and 2 at 3.01 Å)"}, "lowest_mixture_of_other_formulas": [{"formula": "Tl3WF7", "space_group": "R3m", "share_of_atoms": 0.5, "formation_energy_eV_per_atom": -2.34, "structure_is_from": "Alexandria"}, {"formula": "TlF", "space_group": "Pbcm", "share_of_atoms": 0.455, "formation_energy_eV_per_atom": -1.893, "structure_is_from": "the Materials Project"}, {"formula": "W", "share_of_atoms": 0.045}], "energy_above_that_mixture_meV_per_atom": 170}, "notes_on_the_results": {"notes": ["Another state ties with parallel spins, which are shown by convention.", "The crystal's relaxation moved far from the starting structure.", "Through its 6 F, Tl shares faces with 2 W, edges with 6 Tl, and corners with 6 Tl (Tl–F–Tl 176 to 179°). Through its 6 F, W shares faces with 8 Tl.", "Started from a learned potential's guess instead, DFT relaxes the crystal into another form, which isn't clearly lower.", "The lowest calculated mixture of competing phases rests on the fitted energy of W, with which that metal's compounds are usually off by 0.1 eV for each of its atoms, and seldom by over 0.3. Alloys and other metal-rich compounds of W are left out in r²SCAN+U, and one of them might lower the mixture.", "The magnetic order is undecided, since the lowest states are too close to rank with confidence.", "Occupations of the d shells' natural orbitals, out of 1 for each spin, with U = 3 eV on W: W, majority 0.99 × 3, 0.23 × 2 and minority 0.20 × 2, 0.09 × 3.", "The electrons with a U may settle in several states, and this is the lowest that a search found in this cell.", "Its Fermi level lies about 0.6 eV above a gap of about 1.4 eV, with 2 electrons between them for every 22 atoms.", "The crystal comes out as a metal with its U, which suits insulators: a U favours moments, and an order of charges or orbitals that would open a gap can be missed."]}, "run_times": {"relaxation_and_ground_state": ["The learned potential PET-MAD, first guess at the structure, which DFT may not use (22 atoms): 19 s on 4 vCPUs (AMD EPYC).", "r²SCAN+U single point, 4 runs (22 atoms): from 29 s (36 k-points, light settings) to 98 s (16 k-points, spin-polarised) on 4 vCPUs (Intel Xeon), summing to 4.3 min.", "r²SCAN+U search for the lowest filling of the orbitals, 4 runs (22 atoms, spin-polarised, light settings): from 40 s (4 k-points) to 11 min (8 k-points) on 4 vCPUs (Intel Xeon), summing to 14 min.", "r²SCAN+U relaxation, 16 runs (spin-polarised): from 19 s (22 atoms, 64 k-points, 2 steps) to 2.8 min (44 atoms, 128 k-points, 5 steps) on 16 vCPUs (Intel Xeon), summing to 20 min.", "r²SCAN+U single point, 15 runs (22 atoms, spin-polarised): from 14 s (3×3×3 k-mesh, light settings) to 45 s (36 k-points, light settings) on 4 vCPUs (Intel Xeon), summing to 8.1 min.", "r²SCAN+U single point, 15 runs (spin-polarised): from 11 s (22 atoms, 36 k-points, light settings) to 4.3 min (44 atoms, 100 k-points) on 16 vCPUs (Intel Xeon), summing to 10 min.", "r²SCAN+U relaxation, unconverged (22 atoms, 64 k-points, 30 steps): 17 min on 16 vCPUs (Intel Xeon).", "r²SCAN+U relaxation, 2 runs (22 atoms): 1.9 min (64 k-points, 6 steps) and 4.8 min (144 k-points, 9 steps) on 16 vCPUs (Intel Xeon).", "r²SCAN+U single point with band energies (22 atoms, 192 k-points, bands at 58 k-points, spin-polarised): 70 s on 16 vCPUs (Intel Xeon).", "r²SCAN+U single point with density of states (22 atoms, 54 k-points, 432-point k-mesh for the density of states, spin-polarised): 20 s on 16 vCPUs (Intel Xeon).", "r²SCAN+U+SOC single point with density of states (22 atoms, 54 k-points, 432-point k-mesh for the density of states): 1.8 min on 16 vCPUs (Intel Xeon).", "Together these used 17 vCPU-hours."]}}